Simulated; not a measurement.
{"formula": "Cu2InBSe4", "space_group": "I-4", "property": "phonon spectrum", "method": {"name": "harmonic phonons by finite displacements in r²SCAN", "program": "The DFT code for the forces and phonopy 4.13 for the interpolation, with our own scripts for the force constants and sums", "known_error": "In our tests of r²SCAN on insulators without moments, the highest optical frequency at Γ, without any longitudinal shift, was typically 1.3% from the measured one (91 crystals) and the entropy at 298 K 1.2% (62), with nine in ten within about 6 and 4%, but one soft polar mode was 30% too low."}, "notes": ["The force constants are from frozen waves at 4 distinct wavevectors, on a superlattice that is at least 11 Å across.", "The LO–TO splitting is from Born charges and ε∞ found by perturbation theory with r²SCAN.", "The optical frequencies at Γ are without the shift of the longitudinal modes.", "The sums over the modes are given whether or not the crystal survives to each temperature, and leave out anharmonicity and thermal expansion.", "An instability between the calculated wavevectors could be missed, as could a weak one to a uniform strain.", "The Debye temperature is that of a Debye spectrum with the same mean frequency, and can lie far from the usual one, which rests on the sound waves.", "The dispersion's lines are in the reciprocal axes of the conventional cell, and run from Γ up to the wave that doubles the primitive cell. A point with * is interpolated, which is least sure for the lowest branches, and can make a real mode imaginary. At ζ = 0 the longitudinal modes have their shift for that direction.", "Wavevectors q are in the reciprocal axes of the conventional cell.", "The remaining notes are on the crystal's structure and ground state.", "r²SCAN puts Cu's and Ag's filled d levels too high, so such a compound's gap is typically 0.6 to 1.1 eV too narrow, and can close."], "values": {"has_imaginary_modes": false, "highest_frequency_cm-1": 547, "optical_frequencies_at_gamma_cm-1": [60, 60, 86, 99, 104, 104, 147, 147, 184, 186, 191, 191, 193, 193, 225, 225, 225, 246, 518, 519, 519], "highest_longitudinal_frequency_at_gamma_cm-1": 531, "frequencies_at_zone_boundary_cm-1": {"q = (0, 0, 1)": [52, 52, 62, 62, 70, 84, 91, 91, 120, 147, 151, 151, 177, 189, 189, 201, 218, 222, 225, 225, 242, 528, 536, 536], "q = (1/2, 1/2, 0)": [53, 58, 60, 62, 66, 72, 84, 104, 128, 144, 153, 171, 174, 185, 195, 195, 206, 222, 224, 238, 240, 525, 526, 547], "q = (1/2, 0, 1/2)": [54, 56, 67, 69, 75, 93, 99, 102, 122, 127, 132, 166, 187, 188, 192, 197, 206, 218, 232, 237, 240, 503, 532, 534]}, "dispersion_cm-1": {"(ζ, 0, 0)": {"ζ = 0": [0, 0, 0, 60, 60, 86, 99, 104, 106, 147, 154, 184, 186, 191, 191, 193, 194, 225, 225, 230, 246, 518, 519, 531], "ζ = 1/4*": [38, 38, 60, 61, 66, 82, 96, 104, 107, 138, 147, 182, 184, 188, 190, 198, 200, 221, 228, 235, 244, 510, 524, 531], "ζ = 1/2*": [56, 60, 63, 69, 77, 94, 97, 104, 114, 127, 135, 173, 181, 188, 196, 197, 201, 222, 231, 237, 239, 504, 532, 534], "ζ = 3/4*": [57, 60, 62, 68, 70, 87, 93, 95, 120, 139, 146, 157, 184, 187, 191, 200, 207, 222, 228, 234, 240, 517, 535, 536], "ζ = 1": [52, 52, 62, 62, 70, 84, 91, 91, 120, 147, 151, 151, 177, 189, 189, 201, 218, 222, 225, 225, 242, 528, 536, 536]}, "(ζ, ζ, 0)": {"ζ = 0": [0, 0, 0, 60, 60, 86, 99, 104, 106, 147, 154, 184, 186, 191, 191, 193, 194, 225, 225, 230, 246, 518, 519, 531], "ζ = 1/8*": [24, 30, 46, 60, 64, 83, 97, 101, 109, 144, 148, 184, 185, 187, 192, 195, 199, 222, 228, 233, 245, 514, 522, 530], "ζ = 1/4*": [43, 54, 59, 65, 77, 81, 90, 99, 115, 129, 151, 177, 182, 186, 195, 198, 201, 218, 231, 235, 242, 512, 527, 533], "ζ = 3/8*": [53, 58, 61, 67, 69, 77, 84, 102, 123, 136, 152, 172, 177, 186, 195, 197, 203, 218, 231, 237, 239, 520, 526, 543], "ζ = 1/2": [53, 58, 60, 62, 66, 72, 84, 104, 128, 144, 153, 171, 174, 185, 195, 195, 206, 222, 224, 238, 240, 525, 526, 547]}, "(0, 0, ζ)": {"ζ = 0": [0, 0, 0, 60, 60, 88, 99, 104, 104, 147, 147, 184, 190, 191, 193, 193, 200, 225, 225, 225, 249, 519, 519, 527], "ζ = 1/4*": [19, 19, 33, 60, 60, 85, 99, 102, 102, 148, 148, 182, 190, 191, 193, 193, 199, 225, 225, 227, 248, 521, 521, 527], "ζ = 1/2*": [36, 36, 61, 61, 63, 79, 97, 97, 99, 149, 149, 175, 183, 192, 192, 196, 203, 225, 225, 229, 245, 527, 527, 528], "ζ = 3/4*": [48, 48, 62, 62, 73, 81, 93, 93, 108, 151, 151, 159, 178, 190, 190, 200, 211, 225, 225, 227, 243, 528, 533, 533], "ζ = 1": [52, 52, 62, 62, 70, 84, 91, 91, 120, 147, 151, 151, 177, 189, 189, 201, 218, 222, 225, 225, 242, 528, 536, 536]}}, "density_of_states": {"bin_width_cm-1": 40, "percent_of_modes": [1, 21, 14, 10, 21, 19, 2, 0, 0, 0, 0, 0, 3, 9]}, "mean_frequency_cm-1": 192, "mean_frequency_by_element_cm-1": {"Cu": 114, "In": 126, "B": 505, "Se": 170}, "debye_temperature_of_the_mean_frequency_K": 369, "widest_gap_cm-1": 254, "branch_groups": [{"branches": 21, "range_cm-1": [0, 249], "kinetic_energy_percent": {"Se": 56, "Cu": 29, "In": 14}}, {"branches": 3, "range_cm-1": [503, 547], "kinetic_energy_percent": {"B": 95}}], "zero_point_energy_meV_per_atom": 35.8, "vibrational_free_energy_meV_per_atom": {"50 K": 35, "100 K": 31, "200 K": 11, "298 K": -20, "600 K": -154, "1000 K": -391}, "vibrational_entropy_J_per_K_mol_atoms": {"50 K": 4.5, "100 K": 12.5, "200 K": 25.2, "298 K": 33.8, "600 K": 50.4, "1000 K": 62.9}, "isochoric_heat_capacity_J_per_K_mol_atoms": {"50 K": 8.0, "100 K": 15.2, "200 K": 20.7, "298 K": 22.7, "600 K": 24.3, "1000 K": 24.7}, "isochoric_specific_heat_at_298_K_J_per_g_K": 0.319, "mean_on_site_force_constant_N_per_m": {"Cu": 59, "In": 144, "B": 168, "Se": 160}, "rms_displacement_along_one_axis_at_298_K_Å": {"Cu": 0.126, "In": 0.101, "B": 0.092, "Se": 0.091}, "rms_displacement_along_one_axis_at_0_K_Å": {"Cu": 0.053, "In": 0.04, "B": 0.061, "Se": 0.041}, "rms_displacement_by_axis_at_298_K_Å": {"Cu": {"c": 0.123, "perpendicular to c": 0.128}, "In": {"c": 0.097, "perpendicular to c": 0.103}, "B": {"c": 0.09, "perpendicular to c": 0.093}, "Se": {"c": 0.092, "perpendicular to c": 0.09}}}, "structure": {"cell": {"a": 5.515, "c": 10.827}, "sites": [["Cu", "2a", 0, 0, 0], ["Cu", "2c", 0, 0.5, 0.25], ["In", "2b", 0, 0, 0.5], ["B", "2d", 0, 0.5, 0.75], ["Se", "8g", 0.2059, 0.2615, 0.8579]], "relaxed_in": "r²SCAN", "starting_structure": "a calculated one from the Open Quantum Materials Database"}, "ground_state": {"method": "r²SCAN", "program": "dft", "energy_above_hull_meV_per_atom": 51, "magnetic_order": "none"}, "notes_on_the_results": {"notes": ["The zone's boundary is listed only where a wave doubles the cell. The softest mode there has 44% of its kinetic energy on Se, 31% on Cu and 24% on In, and moves the atoms mostly perpendicular to c. Cu moves furthest."]}, "run_times": {"this_property": ["r²SCAN single point (8 atoms, 8×8×8 k-mesh): 37 s on 4 vCPUs (AMD EPYC).", "r²SCAN single point, 58 runs: from 21 s (8 atoms, 8×8×8 k-mesh) to 77 s (16 atoms, 256 k-points) on 16 vCPUs (AMD EPYC), summing to 47 min.", "r²SCAN DFPT permittivity and Born charges with their ground state (8 atoms, 128 k-points, 432-point k-mesh for the density and further k-points of its own for the field's response): 9.1 min on 4 vCPUs (Intel Xeon Platinum 8488C).", "phonopy, phonon spectrum and thermal properties from given force constants (8 atoms): 3 s on 4 vCPUs (Intel Xeon).", "phonopy, phonon density of states from given force constants (8 atoms): 2 s on 4 vCPUs (Intel Xeon).", "phonopy, phonon dispersion from given force constants (8 atoms): 1 s on 4 vCPUs (Intel Xeon).", "Together these used 13 vCPU-hours."]}}